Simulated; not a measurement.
{"formula": "TaOsSb", "space_group": "F-43m", "property": "Mössbauer parameters", "of": {"nucleus": "121Sb"}, "method": {"name": "r²SCAN", "program": "dft", "known_error": "In our tests its isomer shifts missed 16 measured ones by 0.5 mm/s on average, and its quadrupole couplings missed 83 measured ones of various elements, three of them Sb's, by 10% in the median."}, "notes": ["The parameters are for atoms at rest. Velocities are for the γ ray of 37.13 keV.", "The isomer shift is against InSb, from the density at the nucleus by a straight line that is fitted to the measured shifts of 16 sites. In our tests that line put InSb itself at +0.47 mm/s, and not at zero. How well it ranks similar crystals hasn't been tested.", "The values leave out spin–orbit coupling."], "caution": "The crystal's structure or ground state is in some doubt; see the notes after the results.", "values": {"sites": {"Sb": {"isomer_shift_mm_per_s": 3.38, "quadrupole_coupling_mm_per_s": 0}}}, "structure": {"cell": {"a": 6.193}, "sites": [["Ta", "4a", 0, 0, 0], ["Os", "4c", 0.25, 0.25, 0.25], ["Sb", "4b", 0.5, 0.5, 0.5]], "relaxed_in": "r²SCAN", "starting_structure": "a calculated one from the Alexandria database"}, "ground_state": {"method": "r²SCAN", "program": "dft", "energy_above_hull_meV_per_atom": 0, "magnetic_order": "none"}, "notes_on_the_results": {"notes": ["By Löwdin's projections, Sb's valence shell holds 1.49 s and 3.53 p electrons. These counts move charge from anions to cations, so they compare only between sites with like neighbours, and to about 0.03 electron. In a few test crystals an s electron was worth about −19 mm/s of shift, and a p electron +1.", "The remaining notes are on the crystal's structure and ground state.", "Without spin–orbit coupling, a narrow gap in r²SCAN of a compound of Sb, Te, Hg or Tl can be too wide as well as too narrow."]}, "run_times": {"this_property": ["r²SCAN single point with electric field gradients (3 atoms, 9×9×9 k-mesh): 8 s on 4 vCPUs (Intel Xeon).", "r²SCAN single point (3 atoms, 9×9×9 k-mesh): 5 s on 4 vCPUs (Intel Xeon).", "Together these used 52 vCPU-seconds."]}}